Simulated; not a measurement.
{"formula": "SrCr2PaO8", "space_group": "I-4m2", "property": "band gap", "method": {"name": "HSE06, without phonons or spin–orbit coupling, but for the values that name the coupling", "program": "dft", "known_error": "In our tests on 44 magnetic insulators of 3d metals, HSE06 missed the measured gap, mostly an edge of absorption, by 0.7 eV on average, and was usually too wide."}, "notes": ["The least direct gap is taken within one spin.", "HSE06 can hold up moments and open a false gap in a compound that is really a metal, as many with one d electron or a mixed valence are.", "That is with the moments along c, and is only an estimate, since a magnet's band edges may be other states in the two methods.", "Coordinates of k are in the reciprocal axes of the conventional cell.", "The remaining notes are on the crystal's structure and ground state.", "Few compounds of Pa have been made, so a missing competing phase is likelier than usual.", "r²SCAN+U can choose the wrong magnetic order, or give one to a crystal that really has none."], "caution": "The crystal's structure or ground state is in some doubt; see the notes after the results.", "structure": {"cell": {"a": 7.209, "c": 6.405}, "sites": [["Sr", "2a", 0, 0, 0], ["Cr", "2b", 0, 0, 0.5], ["Cr", "2c", 0, 0.5, 0.25], ["Pa", "2d", 0, 0.5, 0.75], ["O", "8i", 0.1982, 0, 0.3354], ["O", "8i", 0.3289, 0, 0.93]], "relaxed_in": "r²SCAN+U (U = 1 eV on Cr)", "starting_structure": "a calculated one from the Alexandria database"}, "values": {"band_gap_eV": 2.04, "gap_type": "between opposite spins", "valence_top_at": "zone-boundary point k = (1, 0, 0)", "conduction_bottom_at": "zone-boundary point k = (1, 0, 0)", "least_direct_gap_eV": 2.11, "least_direct_gap_at": "zone-boundary point k = (1, 0, 0)", "band_gap_with_spin_orbit_eV": 2.04, "sizes_of_the_largest_moments_within_atomic_spheres_μB": {"Cr": 1.51}}, "ground_state": {"method": "r²SCAN+U", "program": "dft", "energy_above_hull_meV_per_atom": 154, "band_gap_eV": 0.4, "band_gap_with_spin_orbit_eV": 0.4, "magnetic_order": "ferrimagnetic", "kind_of_order_is_decided_in_this_method": false}, "notes_on_the_results": {"notes": ["The valence top is in the majority spin, and the conduction bottom in the other.", "Spin–orbit coupling doesn't change the gap in r²SCAN+U on this structure, and so is taken not to change HSE06's.", "The coupling changes the ground state's gap by at most a third, and on average narrows its direct gaps by under a third of the least one, so the bands are taken not to be inverted by it.", "The remaining notes are on the crystal's structure and ground state.", "The magnetic order is undecided, since the lowest states are too close to rank with confidence.", "The gap depends on the order: in r²SCAN+U and on the same k-points, another state, with opposed spins and no net moment, has a gap that is 0.30 eV wider."]}, "run_times": {"this_property": ["HSE06 single point with band energies (12 atoms, 45 k-points, bands at 4 k-points, spin-polarised): 12 min on 16 vCPUs (Intel Xeon)."]}}